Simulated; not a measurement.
{"formula": "Cs2RbGdF6", "space_group": "P2_1/c", "property": "relaxed structure and formation energy", "method": {"name": "r²SCAN", "program": "dft", "known_error": "On oxides and halides in our tests, it missed measured formation enthalpies by 0.07 eV per atom and volumes by 1% on average. Its competing phases and elements may have used any of our builds. Put on one zero, their energies agreed within 0.13 meV per atom in nine of ten, but about one magnetic run in fifty ended in another state."}, "notes": ["A learned potential took the relaxation's first steps, and DFT finished it. No distortion of lower symmetry was looked for, except any that an order of spins or orbitals brings, so the crystal may be unstable against one.", "The hull is built from a list of measured and predicted phases of these elements, in the same method. Most of those were relaxed by a learned potential and then loosely by DFT, which in a few left the potential's cell as it was.", "A label such as F1 counts that element's sites, in the structure's order.", "The formation energy is relative to bcc Cs, bcc Rb, ferromagnetic hcp Gd and F₂ molecules.", "The gap of a halide in r²SCAN is typically 25 to 35% too narrow, by our tests.", "r²SCAN can choose the wrong magnetic order, or give one to a crystal that really has none."], "caution": "Some of these results are doubtful; see the notes after them.", "structure": {"cell": {"a": 6.833, "b": 6.906, "c": 11.824, "beta": 125.2}, "sites": [["Cs", "4e", 0.2583, 0.0336, 0.7495], ["Rb", "2a", 0, 0, 0], ["Gd", "2d", 0.5, 0, 0.5], ["F", "4e", 0.2009, 0.0282, 0.2777], ["F", "4e", 0.2791, 0.6895, 0.0365], ["F", "4e", 0.3605, 0.2433, 0.0461]], "relaxed_in": "r²SCAN", "before_relaxation": {"source": "a guess, made by putting other elements into another crystal's structure, and relaxing or resizing it with learned potentials", "space_group": "P2_1/c", "cell": {"a": 6.813, "b": 6.925, "c": 11.817, "beta": 125.17}, "sites": [["Cs", "4e", 0.2591, 0.034, 0.7485], ["Rb", "2a", 0, 0, 0], ["Gd", "2d", 0.5, 0, 0.5], ["F", "4e", 0.2014, 0.0294, 0.2777], ["F", "4e", 0.2785, 0.6929, 0.0337], ["F", "4e", 0.3601, 0.2469, 0.0489]]}}, "values": {"formation_energy_eV_per_atom": -3.528, "energy_above_hull_meV_per_atom": 0, "cohesive_energy_eV_per_atom": 4.67, "band_gap_eV": 6.31, "gap_is_direct": false, "least_direct_gap_eV": 6.35, "density_g_per_cm3": 4.53, "volume_Å3_per_atom": 22.8, "magnetic_order": "ferromagnetic", "kind_of_order_is_decided_in_this_method": false, "net_moment_μB_per_formula_unit": 7.0, "dimensions_of_bonding": 3, "is_polar": false, "nearest_neighbours_Å": {"Gd–F": 2.22, "Rb–F": 2.73, "Cs–F": 2.99}, "neighbours": {"Cs": "8 F at 2.99 to 3.47 Å [2 more F at 3.91 to 3.93 Å]", "Rb": "6 F (2 at 2.73, 2 at 2.74 and 2 at 2.76 Å) [RbF₆ octahedron, angles 87 to 93°]", "Gd": "6 F at 2.22 Å [GdF₆ octahedron]", "F1": "1 Gd at 2.22 Å, 1 Rb at 2.74 Å and 2 Cs at 2.99 and 3.09 Å", "F2": "1 Gd at 2.22 Å, 1 Rb at 2.73 Å and 3 Cs (1 at 3.03, 1 at 3.29 and 1 at 3.43 Å)", "F3": "1 Gd at 2.22 Å, 1 Rb at 2.76 Å and 3 Cs (1 at 3.00, 1 at 3.25 and 1 at 3.47 Å)"}, "lowest_mixture_of_other_formulas": [{"formula": "Cs2GdF5", "space_group": "Pnma", "share_of_atoms": 0.4, "formation_energy_eV_per_atom": -3.685, "structure_is_by_analogy": true}, {"formula": "Rb2GdF5", "space_group": "Pnma", "share_of_atoms": 0.4, "formation_energy_eV_per_atom": -3.698, "structure_is_by_analogy": true}, {"formula": "CsF", "space_group": "Fm-3m", "share_of_atoms": 0.2, "formation_energy_eV_per_atom": -2.856, "structure_is_from": "the Materials Project"}], "energy_above_that_mixture_meV_per_atom": -3}, "notes_on_the_results": {"notes": ["The lowest orders that were compared lie within 1 meV per magnetic atom of each other, so in this method the crystal would order only below about 10 K, if at all, unless other pairs of spins couple more strongly.", "Learned potentials relaxed some other structures of this formula and put them higher, and DFT didn't calculate them, so one may still be lower. The nearest is in space group Fm-3m, and is estimated to lie about 20 meV per atom higher.", "The relaxed crystal is itself among the listed phases, one built by analogy with a form of Cs₂RbBiF₆.", "The magnetic order is undecided, since the lowest states are too close to rank with confidence.", "The band gap runs from the top of the valence bands at Γ in the majority spin to the bottom of the conduction bands at the zone-boundary point k = (0.5, 0, 0) in the other. The least direct gap within one spin lies at Γ. Here k is in the reciprocal axes of the conventional cell."]}, "run_times": {"relaxation_and_ground_state": ["The learned potential PET-OMat, first guess at the structure, which DFT may not use (20 atoms): 11 s on 4 vCPUs (Intel Xeon).", "r²SCAN single point, 4 runs (20 atoms, spin-polarised): from 22 s (18 k-points, light settings) to 32 s (16 k-points, light settings) on 4 vCPUs (Intel Xeon), summing to 1.9 min.", "r²SCAN single point, 9 runs (spin-polarised): from 8 s (20 atoms, 18 k-points, light settings) to 40 s (20 atoms, 96 k-points) on 16 vCPUs, summing to 2.6 min.", "r²SCAN relaxation (20 atoms, 24 k-points, spin-polarised, 5 steps): 17 s on 16 vCPUs (AMD EPYC).", "r²SCAN single point with band energies, 2 runs (20 atoms, 96 k-points, spin-polarised): 48 s (bands at 71 k-points) and 61 s (bands at 42 k-points) on 16 vCPUs.", "Together these used 83 vCPU-minutes."]}}